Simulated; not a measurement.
{"formula": "ScRuSn", "space_group": "P4/nmm", "property": "Mössbauer parameters", "of": {"nucleus": "119Sn"}, "method": {"name": "r²SCAN", "program": "dft", "known_error": "In our tests its isomer shifts missed 27 measured ones by 0.12 mm/s on average, and its splittings were typically a quarter off, and too large for tin(II)."}, "notes": ["The parameters are for atoms at rest. Velocities are for the γ ray of 23.87 keV. The splitting has the sign of eQVzz, for the excited level's tabulated quadrupole moment Q of −132 mb (Stone, IAEA, INDC(NDS)-0833, 2021).", "The isomer shift is against CaSnO₃ or SnO₂, from the density at the nucleus by a straight line that is fitted to the measured shifts of 27 sites. How well it ranks similar crystals hasn't been tested.", "Spin–orbit coupling is left out, which can move the gradients at and beside Sn. In our tests it moved some heavy elements' by next to nothing, and Bi's in Bi₂Se₃ by over half."], "caution": "The crystal's structure or ground state is in some doubt; see the notes after the results.", "values": {"sites": {"Sn": {"isomer_shift_mm_per_s": 1.71, "quadrupole_splitting_mm_per_s": 0.37, "Vzz_1e21_V_per_m2": -4.52, "asymmetry": 0, "Vzz_axis": "along c"}}}, "structure": {"origin_choice": 2, "cell": {"a": 4.389, "c": 6.39}, "sites": [["Sc", "2c", 0.25, 0.25, 0.2645], ["Ru", "2a", 0.75, 0.25, 0], ["Sn", "2c", 0.25, 0.25, 0.7516]], "relaxed_in": "r²SCAN", "starting_structure": "a calculated one from the Open Quantum Materials Database"}, "ground_state": {"method": "r²SCAN", "program": "dft", "energy_above_hull_meV_per_atom": 59, "magnetic_order": "none"}, "notes_on_the_results": {"notes": ["By Löwdin's projections, Sn's valence shell holds 1.42 s and 3.08 p electrons, of which the p orbital along the axis of Vzz holds 1.08 electrons, and the two across it 1.00 each on average. These counts move charge from anions to cations, so they compare only between sites with like neighbours, and to about 0.03 electron. In our tests an imbalance of under 0.2 electron followed the gradient poorly. In a few test crystals an s electron was worth about +3.6 mm/s of shift, and a p electron −0.4.", "The remaining notes are on the crystal's structure and ground state.", "The crystal lies 59 meV per atom above another structure of this formula, one from OQMD in space group I4/mmm."]}, "run_times": {"this_property": ["r²SCAN single point with electric field gradients (6 atoms, 3,042 k-points): 15 s on 16 vCPUs (Intel Xeon).", "r²SCAN single point with electric field gradients (6 atoms, 1,400 k-points): 20 s on 4 vCPUs (Intel Xeon).", "r²SCAN single point (6 atoms, 720 k-points): 25 s on 4 vCPUs (Intel Xeon).", "Together these used 7.0 vCPU-minutes."]}}